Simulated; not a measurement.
{"formula": "AgGa3Al6", "space_group": "Cmc2_1", "property": "relaxed structure and formation energy", "method": {"name": "r²SCAN", "program": "dft", "known_error": "On alloys and other crystals with few anions or none in our tests, it missed measured formation enthalpies by 0.05 eV per atom and volumes by 1.5% on average. Its competing phases and elements may have used any of our builds. Put on one zero, their energies agreed within 0.13 meV per atom in nine of ten, but about one magnetic run in fifty ended in another state."}, "notes": ["A learned potential took the relaxation's first steps, and DFT finished it. No distortion of lower symmetry was looked for, except any that an order of spins or orbitals brings, so the crystal may be unstable against one.", "The hull is built from a list of measured and predicted phases of these elements, in the same method. Most of those were relaxed by a learned potential and then loosely by DFT, which in a few left the potential's cell as it was.", "In our tests the cohesive energies of 22 transition metals missed by 0.4 eV per atom on average, and a compound carries its elements' errors in proportion.", "The states at the Fermi level are averaged over about 0.1 eV.", "A label such as Ga1 counts that element's sites, in the structure's order.", "The formation energy is relative to fcc Ag, α-Ga and fcc Al.", "Our list of phases has no other structure of this formula, so none was compared."], "structure": {"cell": {"a": 7.715, "b": 13.362, "c": 6.841}, "sites": [["Ag", "4a", 0, 0.1704, 0], ["Ga", "4a", 0, 0.4443, 0.278], ["Ga", "8b", 0.246, 0.0879, 0.497], ["Al", "4a", 0, 0.0021, 0.7294], ["Al", "4a", 0, 0.2137, 0.6271], ["Al", "8b", 0.1854, 0.2677, 0.3028], ["Al", "8b", 0.1852, 0.4018, 0.62]], "relaxed_in": "r²SCAN", "before_relaxation": {"source": "a calculated one from the Alexandria database", "space_group": "Cmc2_1", "cell": {"a": 7.701, "b": 13.308, "c": 7.087}, "sites": [["Ag", "4a", 0, 0.1765, 0], ["Ga", "4a", 0, 0.4503, 0.2916], ["Ga", "8b", 0.247, 0.0873, 0.4972], ["Al", "4a", 0, 0.0031, 0.7412], ["Al", "4a", 0, 0.2148, 0.6283], ["Al", "8b", 0.1842, 0.2698, 0.305], ["Al", "8b", 0.189, 0.3996, 0.6221]]}}, "values": {"formation_energy_eV_per_atom": 0.109, "energy_above_hull_meV_per_atom": 117, "cohesive_energy_eV_per_atom": 3.18, "band_gap_eV": 0.0, "states_at_fermi_level_per_eV_per_atom": 0.34, "unenhanced_sommerfeld_coefficient_mJ_per_K2_per_mol_of_atoms": 0.8, "density_g_per_cm3": 4.51, "volume_Å3_per_atom": 17.63, "magnetic_order": "none", "dimensions_of_bonding": 3, "is_polar": true, "nearest_neighbours_Å": {"Ag–Al": 2.62, "Ga–Al": 2.64, "Al–Al": 2.72}, "neighbours": {"Ag": "9 Al at 2.62 to 2.91 Å", "Ga1": "6 Al (2 at 2.73, 2 at 2.76 and 2 at 2.80 Å) and 4 Ga (2 at 2.78 and 2 at 3.13 Å)", "Ga2": "7 Al at 2.64 to 2.90 Å and 2 Ga at 2.78 and 3.13 Å", "Al1": "4 Ga (2 at 2.73 and 2 at 2.90 Å), 2 Ag at 2.79 and 2.91 Å and 3 Al (2 at 2.87 and 1 at 2.91 Å)", "Al2": "1 Ag at 2.62 Å, 2 Ga at 2.69 Å and 7 Al at 2.72 to 2.91 Å", "Al3": "5 Al at 2.72 to 2.86 Å, 3 Ga (1 at 2.76, 1 at 2.78 and 1 at 2.90 Å) and 2 Ag at 2.83 and 2.90 Å", "Al4": "4 Ga at 2.64 to 2.80 Å, 1 Ag at 2.74 Å and 5 Al at 2.77 to 2.89 Å"}, "shortest_distances_of_other_pairs_Å": {"Ag–Ga": 3.78}, "lowest_mixture_of_other_formulas": [{"formula": "Al", "share_of_atoms": 0.5}, {"formula": "Ga", "share_of_atoms": 0.3}, {"formula": "AgAl", "space_group": "Pmmn", "share_of_atoms": 0.2, "formation_energy_eV_per_atom": -0.043, "structure_is_from": "Alexandria"}], "energy_above_that_mixture_meV_per_atom": 117}, "notes_on_the_results": {"notes": ["No moments survive from a start with parallel spins."]}, "run_times": {"relaxation_and_ground_state": ["The learned potential PET-MAD, first guess at the structure, which DFT may not use (20 atoms): 15 s on 4 vCPUs (Intel Xeon).", "r²SCAN single point, 2 runs (20 atoms): 18 s (96 k-points, light settings) and 24 s (36 k-points, spin-polarised) on 4 vCPUs (AMD EPYC).", "r²SCAN single point, 2 runs (20 atoms): 11 s (96 k-points, spin-polarised, light settings) and 18 s (256 k-points) on 16 vCPUs (AMD EPYC).", "r²SCAN relaxation, 2 runs (20 atoms): 19 s (120 k-points, 6 steps) and 25 s (256 k-points, 5 steps) on 16 vCPUs (AMD EPYC).", "r²SCAN single point with band energies (20 atoms, 120 k-points, bands at 133 k-points): 27 s on 16 vCPUs (AMD EPYC).", "Together these used 30 vCPU-minutes."]}}